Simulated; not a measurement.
{"formula": "BaAg2GeSe4", "space_group": "I222", "property": "point defect", "of": {"defect": "Sr on Ag's site"}, "method": {"name": "HSE06 supercell at one k-point, with the atoms held where r²SCAN+rVV10 left them after a search in PBEsol, and corrected for its size", "program": "VASP 6.6.1, with our DFT code for the band gap and the permittivities, and pydefect 0.10.1 for the correction", "known_error": "Twenty donors' levels were 0.13 eV from measured ones on average, but the eight deeper than 0.1 eV were 0.3 off and the worst 1.2."}, "notes": ["Only the nearest neighbours are listed, so longer bonds may be left out.", "The remaining notes are on the crystal's structure and ground state.", "r²SCAN+rVV10 puts Cu's and Ag's filled d levels too high, so such a compound's gap is typically 0.6 to 1.1 eV too narrow, and can close."], "caution": "Some of these results are doubtful; see the notes after them.", "values": {"host_band_gap_eV": 0.92, "stable_charges": [1, 0], "further_charges_may_be_stable": true, "transition_levels": [{"charges": "+1/0", "above_valence_band_eV": null, "below_conduction_band_eV": null}]}, "structure": {"cell": {"a": 7.05, "b": 7.276, "c": 8.221}, "sites": [["Ag", "4i", 0, 0, 0.3148], ["Ba", "2b", 0.5, 0, 0], ["Ge", "2d", 0, 0.5, 0], ["Se", "8k", 0.1927, 0.3081, 0.8377]], "relaxed_in": "r²SCAN+rVV10", "starting_structure": "a measured one from the Crystallography Open Database"}, "ground_state": {"method": "r²SCAN+rVV10", "program": "our DFT code", "energy_above_hull_meV_per_atom": 0, "magnetic_order": "none"}, "notes_on_the_results": {"notes": ["Charges from +1 to −1 were calculated, in a supercell of 48 atoms whose images lie 11.0 Å apart. There, at one mean-value k-point, away from Γ, VASP relaxed ten defect structures with PBEsol, and then, with r²SCAN+rVV10, the best at each charge that the defect held. A relaxation stops, often at its first step in the second functional, once it is predicted to gain under 4 meV more in the first or 8 meV in the second, and that gain is counted. One that runs out of steps may have up to 50 meV left. The size correction (after Kumagai and Oba) uses a static permittivity of 10.3 to 14.1 by axis, from our DFT code's perturbation theory with r²SCAN. That functional gives this crystal a direct gap of only 0.42 eV, so the permittivity is a rough one, from a coarse k-mesh that avoids the points of high symmetry.", "VASP then ran HSE06 on two of the defect's structures and on the perfect cell, with the atoms held. Those are the states that were stable in r²SCAN or might become so, and the hybrid hasn't tested any other charge. The valence-band top is the perfect cell's highest level, moved by r²SCAN's step from its k-point to the true top, and the gap of 0.9 eV is HSE06's by our DFT code.", "As the Fermi level rises through the gap, the defect's charge goes from +1 to 0. (+1/0) isn't settled: at a charge of 0, the search for a trapped electron found only one that has at most a quarter of its orbital on any one atom, and whose depth this method can't give. It isn't known whether the defect can turn negative.", "Counting from the valence-band top, the study from r²SCAN+rVV10's energies, in the same gap, has (+1/−1) unsettled at 0.78 eV.", "At a charge of +1, it has 6 Se at 2.92 to 3.27 Å and 1 Ag at 3.41 Å, where Ag had 4 Se at 2.58 to 2.91 Å and 1 Ag at 3.05 Å, and lies 0.5 Å off the site, and one Ag atom has moved 0.9 Å away from the defect's site."]}, "run_times": {"this_property": ["Our DFT code, r²SCAN single point, 2 runs (8 atoms): 8 s (4×4×4 k-mesh) and 15 s (192 k-points) on 4 vCPUs (AMD EPYC).", "Our DFT code, r²SCAN single point with band energies, 3 runs (8 atoms): from 12 s (108 k-points, bands at 4 k-points) to 30 s (108 k-points, bands at 95 k-points) on 4 vCPUs (AMD EPYC), summing to 55 s.", "Our DFT code, HSE06 single point with band energies (8 atoms, 4×4×4 k-mesh, bands at 1 k-point): 70 s on 16 vCPUs (AMD EPYC).", "Our DFT code, HSE06 single point (8 atoms, 4×4×4 k-mesh): 31 s on 16 vCPUs (AMD EPYC).", "Our DFT code, r²SCAN DFPT permittivity and Born charges with their ground state (8 atoms, 45 k-points): 7.3 min on 4 vCPUs (AMD EPYC).", "Our DFT code, r²SCAN DFPT Γ-point phonons with their ground state (8 atoms, 45 k-points): 8.6 min on 16 vCPUs (AMD EPYC).", "pydefect, finite-size charge corrections, 17 runs: 2 to 3 s each on 4 vCPUs, summing to 37 s.", "Its runs, timed or not, include those on the perfect crystal, and the semilocal search for the defect's structures."]}}